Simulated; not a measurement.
{"title": "A matched pair for the selective deposition of Y₂O₃: Y(MeCp)₃, with no inhibitor, on W(110) and on HfO₂", "precursor": "Y(MeCp)₃ [tris(methylcyclopentadienyl)yttrium]", "series": ["Selective deposition: each precursor, with no inhibitor, on two surfaces. The first is bare W(110), and the second is amorphous HfO₂ with 6.7 OH per nm²"], "method": "Plane-wave PAW DFT, on periodic slabs. Learned potentials quenched any glass and proposed the poses and paths, and r²SCAN+rVV10 refined the lowest, so it gives the structures, bond lengths and charges. The other functionals' energies are single points on those structures, with hybrids only where the slab has a gap. A lower pose or path may exist, and only a few sorts of first reaction were searched.", "known_errors": "Such calculations failed our test of whether they predict a measured selectivity. A kinetic rule, which we fixed beforehand, turned their energies into a call of growth on one surface, on the other, or with no selectivity. It was right for 22 of 50 published cases (44%), where always saying “no selectivity” is right for 25. Of the 25 selective cases it got 6 and had 3 backwards, and it called 9 of the other 25 selective. Where all the functionals agreed it was right for 19 of 38. On 24 further cases it got 11, as does that same guess. This tests the slabs, the energies and that rule together, and says nothing of any one energy's accuracy. The simpler comparisons of rates that are given here weren't tested themselves, and neither they nor the methods' agreement should be read as a forecast of whether or where a film grows. Each surface is one small, ideal patch, which is taken to stay as it is. A rate is that of the most reactive site that was found, however scarce, so a face with few such sites can seem as reactive as one with many. Steps, grain boundaries, dirt, later reactions, the precursor's decomposition in the gas and the growth of nuclei are left out, so a ratio of first steps' rates isn't a film's selectivity. This method's transition states missed our check against measurements: r²SCAN+rVV10 put 18 of 19, mostly of small molecules on silicon and metals, lower against the gas than experiments do, and was off by 0.38 eV on average (76% of their mean size, or 3.7 decades in a rate at 250 °C), and rev-vdW-DF2 by 0.30 eV (59%). A second check judged r²SCAN+rVV10's mean errors by pass marks that we fixed beforehand. Its measurements are mostly of small molecules, and its desorptions mostly of weakly bound ones, near 200 K. The 55 free-energy barriers to desorption from metals were 22% off, mostly too high, which passes, but is no better than guessing one value for all (rev-vdW-DF2 was 30% off, mostly too low, and misses). Without Au and Ag r²SCAN+rVV10's error is 32%, which would miss. The 31 on bare oxides and graphite were 18% off, which passes (rev-vdW-DF2 was 29% off, and misses). The 20 prefactors of desorption were 1.5 decades off, mostly too high, which only just passes, but is no better than guessing one value for all. The 16 free-energy barriers to a first reaction on metals were 26% off, mostly too low, which misses (rev-vdW-DF2 was 26% off, mostly too low, and misses). The 14 free-energy barriers to a layer's decomposition on metals were 51% off, mostly too high, which misses, and is no better than guessing one value for all (rev-vdW-DF2 was 50% off, and misses). The worst was four times too high, in a perfect layer that left its fragments no free site, and 3 more layers gave no value. The 10 chances that a precursor reacts at a collision were 4.2 decades off, too high in 8, which misses, and is no better than guessing one value for all (rev-vdW-DF2 was 4.0 decades off, too high in 8, and misses). About half of those references are our estimates from the dose that saturates a face, whereas the calculation is for its best site. The 12 chances that H₂ or CH₄ reacts at a collision with a metal were 1.6 decades off, too high in 12, which passes (rev-vdW-DF2 was 1.0 decades off, too high in 10, and passes). The 43 full layers' densities were 27% off, which misses. On metals the outcome was right for 42 of 43 molecules that react on heating, and 18 of 27 that leave whole, which misses. Another 5 of its slowest cases hadn't ended. No rate was checked for a precursor of Mo, Ru or Hf, on a native oxide, or for any precursor on a layer.", "definitions": "Energies are electronic ones, in eV, with no zero-point term. A binding energy, a top and a reaction energy count from the surface and the molecule apart, and are negative where they lie lower. A reaction's top is its highest saddle, or what stands in for one, and its products may lie higher still. Its barrier is that top above the whole molecule's bound state, as it's given. No barrier was searched between that state and the gas or a path's start, so the desorption barrier is taken as the binding's size. A reaction's values are those of the site where its path was followed, and its product may lie lower at another. A table of the fastest reaction's rates takes each method's own fastest at each temperature. A star marks what is bound to the surface, and ·H a molecule or ligand that has taken up a hydrogen.", "rates": {"about": "Rates are by transition-state theory, from each named method's energies on r²SCAN+rVV10's structures, with a value for each temperature. The spread is the range of the methods' logarithms. rev-vdW-DF2 and optB88-vdW are close kin, so their agreement shows little. Gases are ideal, with their translation, rigid rotation, symmetry number and spin. Calculated vibrations are r²SCAN+rVV10's harmonic ones, of the whole molecule and of the surface's light atoms that it engages. A small imaginary one counts as real, and any under 50 cm⁻¹ is raised to that. Every site is taken to cover 0.2 nm², to match the calculated one, to ignore its neighbours and to trap each molecule that strikes it while it's empty. Desorption follows from that by detailed balance. “At once” marks a constant over kT/h, about 10¹³ s⁻¹, where this theory fails and no spread is given. A reaction's rate is how fast an unreacted site is converted for good, if that were its only reaction. A product can fall back until its by-product leaves, or until a further step uses it up, which is assumed to take a second. Only the time that a site spends unreacted is counted, so a rate can exceed that step's. An H atom that splits off an arriving molecule on a metal is assumed not to return. The rate includes the wait for a molecule, so it can't exceed the collisions, and methods that all reach that limit may still differ on the barrier. Tunnelling, other conformers and a weakly bound molecule's free gliding are left out, so the spread isn't the whole error. These are single steps on an ideal face, and not rates of growth.", "celsius": [150, 250, 350], "pressures_Pa": {"precursor": 10}}, "surfaces": {"W(110)": {"is": "bare W(110)", "work_function_eV": {"r²SCAN+rVV10": 4.99}}, "HfO₂": {"is": "amorphous HfO₂ with 6.7 OH per nm²", "note": "This is one patch of 1.2 nm² of one glass, whose sites differ from each other and from other patches'.", "slab's_band_edges_from_the_vacuum_eV": {"r²SCAN+rVV10": {"highest_filled": -5.69, "lowest_empty": -1.4}, "HSE06-D3(BJ)": {"highest_filled": -6.39, "lowest_empty": -1.07}}}}, "precursor_on_the_clean_surfaces": {"W(110)": {"cell": "1.13 nm², 64 atoms before the gas, 3×3 k-points and 510 eV", "doubts": ["Some of these results are doubtful; see the notes after them."], "whole_molecule": {"held_by": "9 bonds between its C and the face's W and 3 bonds between its Y and the face's W", "shortest_distances_Å": {"its C to the face's W": 2.15, "its Y to the face's W": 3.15}, "its_most_stretched_bond": "Y–C, by 86%", "bader_charge_of_the_bound_molecule_e": -0.96, "binding_energy_eV": {"r²SCAN+rVV10": -3.92, "rev-vdW-DF2": -3.36, "optB88-vdW": -3.17, "spread": "0.75 eV (19%)"}, "vibrations": "calculated", "desorption": {"log10_prefactor_per_second_at_250_C": 20.1, "log10_rate_constant_per_second": {"r²SCAN+rVV10": [-27.7, -18.5, -12.3], "rev-vdW-DF2": [-21.0, -13.1, -7.8], "optB88-vdW": [-18.7, -11.2, -6.2], "spread": [9.0, 7.3, 6.1]}}}, "fastest_reaction_by_r²SCAN+rVV10_at_250_C": {"equation": "Y(MeCp)₃ → C₁₈H₂₀Y* + H*, by C–H scission", "doubts": ["Some of these results are doubtful; see the notes after them."], "sort": "scission of one of its C–H bonds", "lengths_at_its_top_Å": {"C–H, parting": 1.45}, "bader_charge_of_the_gas's_atoms_at_its_end_e": -1.94, "barrier_eV": {"r²SCAN+rVV10": 0.14, "rev-vdW-DF2": 0.15, "optB88-vdW": 0.2, "spread": "0.06 eV (43%)"}, "top_eV": {"r²SCAN+rVV10": -3.78, "rev-vdW-DF2": -3.21, "optB88-vdW": -2.97, "spread": "0.81 eV (21%)"}, "reaction_energy_eV": {"r²SCAN+rVV10": -5.24, "rev-vdW-DF2": -4.56, "optB88-vdW": -4.31, "spread": "0.93 eV (18%)"}, "vibrations": "calculated", "log10_prefactor_per_second_at_250_C": 13.4, "notes_on_the_results": {"doubts": ["On its path the molecule comes near its periodic image, so the values include that contact.", "Its reaction energy is that of a lower form of the product, to which no way was calculated."]}}, "log10_rate_of_the_fastest_reaction_per_site_per_second": {"r²SCAN+rVV10": [4.2, 4.1, 4.1], "rev-vdW-DF2": [4.2, 4.1, 4.1], "optB88-vdW": [4.2, 4.1, 4.1], "spread": [0.0, 0.0, 0.0]}, "notes_on_the_results": {"doubts": ["The bound molecule comes within 2.9 Å of its periodic image, so its energy includes that contact.", "The bound molecule has a bond far longer than in the gas (Y–C, by 86%), so it's only loosely called whole. Its binding, and the barriers that count from it, are those of a molecule that has already opened or partly come apart."]}}, "HfO₂": {"cell": "1.19 nm², 105 atoms before the gas, 1×1 k-points and 540 eV", "doubts": ["Some of these results are doubtful; see the notes after them."], "whole_molecule": {"held_by": "1 bond between its Y and the face's O", "shortest_distances_Å": {"its Y to the face's O": 2.32}, "its_most_stretched_bond": "Y–C, by 6%", "bader_charge_of_the_bound_molecule_e": -0.01, "binding_energy_eV": {"r²SCAN+rVV10": -1.64, "rev-vdW-DF2": -1.33, "optB88-vdW": -1.64, "HSE06-D3(BJ)": -1.71, "ωB97M-V": -1.69, "spread": "0.38 eV (23%)"}, "vibrations": "calculated", "desorption": {"log10_prefactor_per_second_at_250_C": 19.7, "log10_rate_constant_per_second": {"r²SCAN+rVV10": [1.4, 5.0, 7.3], "rev-vdW-DF2": [5.2, 8.0, 9.9], "optB88-vdW": [1.5, 5.0, 7.3], "HSE06-D3(BJ)": [0.6, 4.3, 6.7], "ωB97M-V": [0.9, 4.5, 6.9], "spread": [4.6, 3.7, 3.2]}}}, "fastest_reaction_by_r²SCAN+rVV10_at_250_C": {"equation": "O–H* + Y(MeCp)₃ → O–Y(MeCp)₂* + MeCpH", "sort": "exchange of its MeCp with the face's O–H", "lengths_at_its_top_Å": {"O–H, parting": 1.29, "H–C, forming": 1.35, "Y–O, forming": 2.2}, "barrier_eV": {"r²SCAN+rVV10": 0.66, "rev-vdW-DF2": 0.51, "optB88-vdW": 0.5, "HSE06-D3(BJ)": 0.67, "ωB97M-V": 0.94, "spread": "0.44 eV (67%)"}, "top_eV": {"r²SCAN+rVV10": -0.98, "rev-vdW-DF2": -0.82, "optB88-vdW": -1.14, "HSE06-D3(BJ)": -1.04, "ωB97M-V": -0.75, "spread": "0.39 eV (40%)"}, "reaction_energy_with_the_by_product_in_the_gas_eV": {"r²SCAN+rVV10": -1.79, "rev-vdW-DF2": -1.62, "optB88-vdW": -1.89, "HSE06-D3(BJ)": -1.97, "ωB97M-V": -1.86, "spread": "0.35 eV (20%)"}, "desorption_barrier_of_the_by_product_eV": "The products lie under 0.1 eV higher apart than where the path ended, which may be a strained state.", "vibrations": "calculated", "log10_prefactor_per_second_at_250_C": 12.6, "notes_on_the_results": {"doubts": ["A path with a saddle 0.26 eV lower was passed over, for its poorer product or its other stages."]}}, "log10_rate_of_the_fastest_reaction_per_site_per_second": {"r²SCAN+rVV10": [4.1, 4.1, 4.0], "rev-vdW-DF2": [4.2, 4.1, 3.7], "optB88-vdW": [4.2, 4.1, 4.1], "HSE06-D3(BJ)": [4.1, 4.1, 4.1], "ωB97M-V": [3.1, 3.9, 3.2], "spread": [1.1, 0.2, 0.9]}, "notes_on_the_results": {"doubts": ["The bound molecule comes within 2.8 Å of its periodic image, so its energy includes that contact."]}}}, "comparison": {"about": "These are calculated steps on ideal slabs, and no forecast of whether or where a film grows, even where the methods agree. A rule that we built on such steps called 22 of 50 published cases of selective deposition rightly (44%), where always saying “no selectivity” gets 25. What follows comes from the same states as the rates above. The precursor's uptake is how often an empty site gains it for at least a second. Where the bound molecule stays that long, every collision is assumed to count, less any that a calculated saddle before that state turns back. Otherwise it's the collisions times the chance of its likeliest reaction that leaves its central atom there. It has a range where a product can fall back or carry that atom off, or where the whole molecule, if it ignored its neighbours, would fill most sites but leaves within a second, as the further step that uses that state up takes a second or no time. Where r²SCAN+rVV10 has a by-product leave within that second, its calculated exit is the further step, and gives no range.", "log10_of_the_precursor's_uptake_on_W(110)_over_that_on_HfO₂": {"r²SCAN+rVV10": [0.0, 0.0, 0.0], "rev-vdW-DF2": [0.0, 0.0, 0.4], "optB88-vdW": [0.0, 0.0, 0.0], "spread": [0.0, 0.0, 0.4]}, "at_250_C": "By r²SCAN+rVV10, on W(110) the precursor binds by 3.9 eV and stays, and is assumed to be taken up at every collision, which is an upper limit, as any barrier on its way in is left out. On W(110) its bound state already has a bond far longer than in the gas, and so is partly reacted. On HfO₂ the precursor is taken up by reacting (O–H* + Y(MeCp)₃ → O–Y(MeCp)₂* + MeCpH), at about 10^4 s⁻¹. Its calculated uptake is within tenfold on the two by all 3 methods. It's over 1 s⁻¹ on both by all 3 methods."}, "run_times": {"about": "Measured hours of all the calculations that this pair draws on, most of which other records share. A card is a GPU.", "programs": ["dft", "dft", "PET-MAD-S 1.6.0", "simple-dftd3 1.7"], "r²SCAN+rVV10": {"core_hours": 884.76}, "rev-vdW-DF2": {"core_hours": 14.9}, "optB88-vdW": {"core_hours": 26.96}, "HSE06-D3(BJ)": {"core_hours": 24.07, "card_hours": 0.01}, "ωB97M-V": {"core_hours": 55.19, "card_hours": 0.01}, "searches, and other runs": {"core_hours": 193.69, "card_hours": 0.08}}}